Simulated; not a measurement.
{"material": "amorphous Mg₀.₇Al₀.₃O₁.₁₅ on Ge", "family": "amorphous insulators on silicon, germanium and other cubic channels", "design": {"channel": "Ge", "host": "Mg", "guest": "Al", "share": 0.3, "nitrogen": 0}, "what": "one periodic stack of amorphous Mg₀.₇Al₀.₃O₁.₁₅ and Ge(001), with two interfaces", "formula": "Al22Mg51Ge88O100", "method": "A stack is periodic, with two abrupt interfaces on Ge(001), and has no native oxide, interlayer, hydrogen or fixed charge. The insulator has just enough extra anions to take the electrons of the faces' cut bonds. The insulator was melted and quenched between the faces by the learned potential PET-MAD, with every mass set to 25 u, under restraints that keep the channel whole, its back bonds free of anions, the anions apart and the film unpolarised. Then r²SCAN relaxed it for up to about eight steps at one k-point, with the channel's inner planes held, and lined up the two sides by the potentials at their atoms. The insulator's edges are medians over 6 cells of the glass alone, which PET-MAD quenched and r²SCAN relaxed. They are from PBE0 with 1/ε∞ of exact exchange, in one snapshot of PET-MAD's zero-point and 300 K vibrations. The channel's edges are HSE06's at r²SCAN's lattice, with the valence edge raised as spin–orbit coupling raises r²SCAN's. The code is our DFT code, but for the channel's lattice and spin–orbit shift and the glass's ε∞, which are VASP's.", "check_against_measurements": {"summary": "This method failed its check, against internal photoemission from one group on 12 channels and photoemission from seven groups on silicon. Between channels, a change in the insulator's conduction edge over the channel's valence edge was 0.68 eV off (root mean square), where 0.5 was allowed and predicting no change gives 0.70. A change of insulator was 0.69 eV off for electrons, against 0.64, and 0.87 for holes, against 0.92. Without silica, both were about twice as far off as predicting no change. Against internal photoemission, the conduction edges of insulators other than silica lay 0.5 eV too low on silicon, on average, and 0.5 eV too high on germanium. Barriers for holes were 0.7 eV too high on average, and Al₂O₃'s and HfO₂'s on silicon 0.9 to 2.3 eV too high. Nine of the alloy channels weren't compared, SiGe among them. The channel's gap, which the barrier for electrons subtracts, is unchecked, as are the density, the permittivity and the bonds.", "properties": {}}, "caveats": ["The potential feels no long-range field, and it sets where the ions near the interface end up, and so the interface's dipole. Melting eight pairs again in r²SCAN moved their mean barriers by up to 0.7 eV, and the standard errors leave that out.", "A stack has a gap if r²SCAN gives it over 0.3 eV at its one k-point. The others are averaged in, and the mean is unsound if they are the majority.", "By our own rule, a cell is partly crystallised if its cations' strongest Bragg peak is over half a perfect crystal's. Glassy ones have 0.15 to 0.4 of it, and some lie between.", "The hybrid's gaps of these glasses can miss those of real films by about 2 eV either way. Silica's is 9.9 eV against a measured 8.9 (Afanas'ev and Stesmans, 2000)."], "this_stack": {"electron_barrier_ev": 2.432, "hole_barrier_ev": 3.098, "r2scan_gap_at_one_k_point_ev": 0.919}, "mean_of_all_stacks": {"electron_barrier_ev": 2.247, "hole_barrier_ev": 3.283, "percent_with_a_gap": 90.0}, "partly_crystallised": false, "strongest_bragg_peak_of_the_cations": 0.141, "mean_atom_of_the_channel_faces": {"bonds_to_insulator_anions": 2.0, "bonds_to_insulator_cations": 0.125, "bonds_along_the_face": 0.0, "share_with_under_four_bonds": 0.0}, "largest_force_left_ev_angstrom": 0.097, "quench_ps": 14.1, "structure_from_learned_potential": {"lattice_angstrom": [[11.361, 0.0, 0.0], [0.0, 11.361, 0.0], [0.0, 0.0, 32.45]], "sites_fractional": [["Ge", 0.0002, 0.9774, 0.4414], ["Ge", 0.2871, 0.2647, 0.4365], ["Ge", 0.0109, 0.484, 0.4289], ["Ge", 0.2802, 0.786, 0.4379], ["Ge", 0.4845, 0.0017, 0.4379], ["Ge", 0.7848, 0.2785, 0.4389], ["Ge", 0.491, 0.4865, 0.4363], ["Ge", 0.7779, 0.7716, 0.4438], ["Ge", 0.1439, 0.3656, 0.3899], ["Ge", 0.3843, 0.1295, 0.3898], ["Ge", 0.1337, 0.8795, 0.3931], ["Ge", 0.3806, 0.632, 0.3959], ["Ge", 0.6362, 0.3797, 0.3945], ["Ge", 0.885, 0.1225, 0.3983], ["Ge", 0.6314, 0.8792, 0.3996], ["Ge", 0.8817, 0.6333, 0.3962], ["Ge", 0.0029, 0.2468, 0.3508], ["Ge", 0.2526, 0.0061, 0.3493], ["Ge", 0.0058, 0.7536, 0.3507], ["Ge", 0.2571, 0.507, 0.3501], ["Ge", 0.5103, 0.2557, 0.3496], ["Ge", 0.7525, 0.0028, 0.3533], ["Ge", 0.5074, 0.7553, 0.3525], ["Ge", 0.7564, 0.5077, 0.3512], ["Ge", 0.125, 0.125, 0.3063], ["Ge", 0.375, 0.375, 0.3063], ["Ge", 0.125, 0.625, 0.3063], ["Ge", 0.375, 0.875, 0.3063], ["Ge", 0.625, 0.125, 0.3063], ["Ge", 0.875, 0.375, 0.3063], ["Ge", 0.625, 0.625, 0.3063], ["Ge", 0.875, 0.875, 0.3063], ["Ge", 0.0, 0.0, 0.2626], ["Ge", 0.25, 0.25, 0.2626], ["Ge", 0.0, 0.5, 0.2626], ["Ge", 0.25, 0.75, 0.2626], ["Ge", 0.5, 0.0, 0.2626], ["Ge", 0.75, 0.25, 0.2626], ["Ge", 0.5, 0.5, 0.2626], ["Ge", 0.75, 0.75, 0.2626], ["Ge", 0.125, 0.375, 0.2188], ["Ge", 0.375, 0.125, 0.2188], ["Ge", 0.125, 0.875, 0.2188], ["Ge", 0.375, 0.625, 0.2188], ["Ge", 0.625, 0.375, 0.2188], ["Ge", 0.875, 0.125, 0.2188], ["Ge", 0.625, 0.875, 0.2188], ["Ge", 0.875, 0.625, 0.2188], ["Ge", 0.0, 0.25, 0.1751], ["Ge", 0.25, 0.0, 0.1751], ["Ge", 0.0, 0.75, 0.1751], ["Ge", 0.25, 0.5, 0.1751], ["Ge", 0.5, 0.25, 0.1751], ["Ge", 0.75, 0.0, 0.1751], ["Ge", 0.5, 0.75, 0.1751], ["Ge", 0.75, 0.5, 0.1751], ["Ge", 0.125, 0.125, 0.1313], ["Ge", 0.375, 0.375, 0.1313], ["Ge", 0.125, 0.625, 0.1313], ["Ge", 0.375, 0.875, 0.1313], ["Ge", 0.625, 0.125, 0.1313], ["Ge", 0.875, 0.375, 0.1313], ["Ge", 0.625, 0.625, 0.1313], ["Ge", 0.875, 0.875, 0.1313], ["Ge", 0.9933, 0.0048, 0.0867], ["Ge", 0.2571, 0.2489, 0.0869], ["Ge", 0.0028, 0.4946, 0.0881], ["Ge", 0.2579, 0.747, 0.0866], ["Ge", 0.5013, 0.9967, 0.0863], ["Ge", 0.7545, 0.2489, 0.0842], ["Ge", 0.4965, 0.501, 0.0856], ["Ge", 0.7492, 0.7528, 0.086], ["Ge", 0.1304, 0.3726, 0.0433], ["Ge", 0.3839, 0.126, 0.0432], ["Ge", 0.1291, 0.8798, 0.05], ["Ge", 0.3794, 0.626, 0.0367], ["Ge", 0.6198, 0.3733, 0.0437], ["Ge", 0.8783, 0.1243, 0.0353], ["Ge", 0.6245, 0.8771, 0.0387], ["Ge", 0.8774, 0.6205, 0.0469], ["Ge", 0.0499, 0.2203, 0.996], ["Ge", 0.2491, 0.0007, 0.005], ["Ge", 0.009, 0.7497, 0.0096], ["Ge", 0.2186, 0.5256, 0.9969], ["Ge", 0.5078, 0.2456, 0.9963], ["Ge", 0.7182, 0.0275, 0.9916], ["Ge", 0.5358, 0.7232, 0.9902], ["Ge", 0.7433, 0.5064, 0.0041], ["O", 0.2443, 0.5661, 0.812], ["O", 0.2846, 0.497, 0.6899], ["Mg", 0.3945, 0.1588, 0.5179], ["Mg", 0.8971, 0.2446, 0.8703], ["O", 0.6962, 0.1023, 0.76], ["O", 0.1309, 0.6523, 0.6479], ["Mg", 0.1959, 0.3472, 0.6724], ["O", 0.6842, 0.2882, 0.5837], ["Al", 0.1629, 0.6062, 0.5072], ["O", 0.444, 0.4903, 0.8758], ["O", 0.4022, 0.002, 0.5461], ["Mg", 0.5283, 0.0368, 0.7763], ["Al", 0.2817, 0.9682, 0.5797], ["O", 0.4232, 0.9972, 0.8287], ["O", 0.5123, 0.0351, 0.9072], ["Mg", 0.9859, 0.6, 0.7767], ["Mg", 0.9508, 0.7945, 0.6909], ["O", 0.8053, 0.4489, 0.7354], ["Mg", 0.6567, 0.1289, 0.9094], ["O", 0.4273, 0.313, 0.9586], ["O", 0.8527, 0.651, 0.6778], ["O", 0.2849, 0.7385, 0.8943], ["Mg", 0.1642, 0.6579, 0.9241], ["O", 0.0126, 0.1304, 0.8854], ["Mg", 0.4351, 0.658, 0.8911], ["Mg", 0.7688, 0.2014, 0.6248], ["Al", 0.6258, 0.4159, 0.6067], ["Al", 0.5327, 0.7842, 0.6323], ["Mg", 0.9147, 0.5871, 0.866], ["Al", 0.7244, 0.1721, 0.8088], ["O", 0.4989, 0.7589, 0.54], ["Mg", 0.7225, 0.3795, 0.5346], ["Al", 0.7222, 0.7316, 0.6946], ["O", 0.8645, 0.4719, 0.5322], ["O", 0.907, 0.1436, 0.599], ["O", 0.0371, 0.8986, 0.6514], ["Mg", 0.587, 0.397, 0.8548], ["Mg", 0.199, 0.4508, 0.7564], ["Mg", 0.1947, 0.7154, 0.8421], ["O", 0.9585, 0.1067, 0.7317], ["Mg", 0.2746, 0.1759, 0.7382], ["Mg", 0.1534, 0.1678, 0.9149], ["Mg", 0.1796, 0.7624, 0.7599], ["O", 0.2031, 0.1592, 0.7953], ["O", 0.7238, 0.2816, 0.8911], ["O", 0.4406, 0.1648, 0.7548], ["Al", 0.9897, 0.8652, 0.7934], ["O", 0.406, 0.2383, 0.8692], ["O", 0.298, 0.7474, 0.7122], ["O", 0.8868, 0.9189, 0.8817], ["O", 0.9609, 0.8677, 0.5664], ["O", 0.711, 0.0609, 0.8473], ["O", 0.8383, 0.581, 0.8113], ["O", 0.0447, 0.4406, 0.7985], ["Mg", 0.0884, 0.8446, 0.5251], ["Mg", 0.7086, 0.6714, 0.9186], ["O", 0.5885, 0.1652, 0.6649], ["Al", 0.0549, 0.5203, 0.6334], ["O", 0.1518, 0.4148, 0.6123], ["Al", 0.4072, 0.0858, 0.8745], ["Mg", 0.8021, 0.8433, 0.5413], ["Al", 0.0258, 0.9837, 0.8738], ["O", 0.3627, 0.3797, 0.7852], ["O", 0.2019, 0.7404, 0.4825], ["O", 0.3153, 0.9078, 0.9702], ["O", 0.5944, 0.491, 0.56], ["O", 0.0408, 0.6647, 0.5335], ["O", 0.2209, 0.8236, 0.5712], ["O", 0.5072, 0.4013, 0.6407], ["O", 0.4223, 0.6789, 0.6215], ["Mg", 0.986, 0.3821, 0.5079], ["Mg", 0.3583, 0.3759, 0.908], ["O", 0.1026, 0.1983, 0.6526], ["O", 0.1582, 0.0628, 0.5741], ["Mg", 0.4062, 0.5324, 0.6498], ["Al", 0.5322, 0.9074, 0.5498], ["Mg", 0.0688, 0.9987, 0.7035], ["Mg", 0.4808, 0.7653, 0.7257], ["Mg", 0.822, 0.9899, 0.7444], ["O", 0.6715, 0.9547, 0.5303], ["O", 0.2547, 0.046, 0.8846], ["O", 0.866, 0.2439, 0.8093], ["O", 0.6974, 0.528, 0.8844], ["Mg", 0.2359, 0.0047, 0.8188], ["O", 0.8396, 0.8993, 0.7973], ["O", 0.6611, 0.6233, 0.9788], ["O", 0.1905, 0.3585, 0.8701], ["O", 0.0685, 0.9957, 0.4895], ["O", 0.742, 0.2536, 0.491], ["Mg", 0.2308, 0.3814, 0.5598], ["O", 0.6695, 0.7205, 0.6424], ["O", 0.988, 0.4308, 0.6706], ["Mg", 0.4157, 0.5357, 0.8168], ["O", 0.3413, 0.2463, 0.6775], ["Mg", 0.4445, 0.451, 0.5263], ["O", 0.3805, 0.8943, 0.4567], ["Al", 0.4273, 0.8415, 0.8129], ["O", 0.2726, 0.8331, 0.8045], ["O", 0.1545, 0.1055, 0.9767], ["O", 0.0489, 0.7305, 0.8084], ["O", 0.0898, 0.578, 0.8773], ["O", 0.5625, 0.3469, 0.7233], ["O", 0.7264, 0.9748, 0.9409], ["O", 0.0886, 0.2896, 0.5402], ["Mg", 0.2539, 0.896, 0.9159], ["Mg", 0.6902, 0.2176, 0.7139], ["Mg", 0.6426, 0.5026, 0.7455], ["O", 0.2549, 0.1798, 0.4799], ["O", 0.6057, 0.2726, 0.8092], ["O", 0.0611, 0.2889, 0.9482], ["Mg", 0.5122, 0.0182, 0.6458], ["O", 0.2307, 0.4941, 0.9432], ["O", 0.9314, 0.8423, 0.9762], ["Mg", 0.2892, 0.2736, 0.8276], ["Mg", 0.6692, 0.1087, 0.5096], ["Mg", 0.987, 0.2473, 0.6937], ["Mg", 0.0763, 0.4247, 0.9144], ["Mg", 0.6667, 0.6377, 0.8299], ["O", 0.2822, 0.5499, 0.5368], ["O", 0.1343, 0.3005, 0.7303], ["Mg", 0.3171, 0.8962, 0.6814], ["O", 0.7751, 0.6815, 0.5695], ["O", 0.9138, 0.3695, 0.4509], ["O", 0.8142, 0.277, 0.6777], ["Mg", 0.0414, 0.199, 0.7774], ["Al", 0.9063, 0.6064, 0.5523], ["O", 0.0664, 0.969, 0.8225], ["O", 0.6842, 0.7998, 0.867], ["Mg", 0.5945, 0.8926, 0.9104], ["O", 0.5228, 0.1017, 0.4779], ["O", 0.9464, 0.5971, 0.6053], ["O", 0.7432, 0.4835, 0.6368], ["O", 0.3859, 0.3783, 0.4557], ["Al", 0.1424, 0.479, 0.8391], ["O", 0.1104, 0.6478, 0.9821], ["O", 0.879, 0.6871, 0.9127], ["Mg", 0.6255, 0.6436, 0.5285], ["O", 0.5343, 0.7456, 0.9345], ["O", 0.4908, 0.8661, 0.6773], ["O", 0.748, 0.7232, 0.4931], ["O", 0.509, 0.8707, 0.769], ["Mg", 0.997, 0.0027, 0.6025], ["O", 0.1147, 0.6089, 0.736], ["Al", 0.7799, 0.4162, 0.9099], ["O", 0.4757, 0.7079, 0.8345], ["Al", 0.493, 0.3012, 0.7716], ["Al", 0.4894, 0.2849, 0.6769], ["O", 0.562, 0.9107, 0.6028], ["O", 0.583, 0.505, 0.8013], ["O", 0.6286, 0.1567, 0.975], ["O", 0.0829, 0.8668, 0.9078], ["O", 0.5448, 0.5322, 0.4837], ["Al", 0.2085, 0.6298, 0.6939], ["O", 0.0923, 0.4974, 0.4765], ["O", 0.9201, 0.414, 0.8856], ["O", 0.0361, 0.86, 0.7406], ["Mg", 0.0737, 0.7738, 0.6071], ["Mg", 0.8624, 0.4137, 0.793], ["Al", 0.8354, 0.4374, 0.6818], ["O", 0.2353, 0.0282, 0.7067], ["O", 0.7937, 0.8622, 0.7064], ["Mg", 0.3522, 0.7016, 0.5657], ["Al", 0.7715, 0.9157, 0.846], ["O", 0.8877, 0.8778, 0.4591], ["O", 0.8047, 0.433, 0.9624], ["O", 0.3386, 0.9934, 0.6298], ["Mg", 0.0473, 0.2435, 0.5983], ["O", 0.379, 0.3066, 0.5467], ["Mg", 0.1305, 0.1334, 0.5191], ["Al", 0.9338, 0.8256, 0.9226], ["O", 0.6125, 0.6568, 0.7219], ["Mg", 0.2484, 0.1179, 0.6539], ["Al", 0.7919, 0.6321, 0.6243]]}, "structure_after_r2scan": {"lattice_angstrom": [[11.361, 0.0, 0.0], [0.0, 11.361, 0.0], [0.0, 0.0, 32.45]], "sites_fractional": [["Ge", 0.9879, 0.9736, 0.4405], ["Ge", 0.2734, 0.2644, 0.4364], ["Ge", 0.9956, 0.4797, 0.4286], ["Ge", 0.2681, 0.783, 0.4385], ["Ge", 0.4726, 0.9991, 0.4387], ["Ge", 0.7702, 0.2734, 0.4385], ["Ge", 0.4824, 0.4809, 0.4365], ["Ge", 0.7663, 0.7687, 0.444], ["Ge", 0.1336, 0.3673, 0.3901], ["Ge", 0.3753, 0.1288, 0.3906], ["Ge", 0.1262, 0.8784, 0.3931], ["Ge", 0.3743, 0.6302, 0.3972], ["Ge", 0.6269, 0.377, 0.3941], ["Ge", 0.8756, 0.1206, 0.3985], ["Ge", 0.6235, 0.8795, 0.4003], ["Ge", 0.8716, 0.6311, 0.3965], ["Ge", 0.9982, 0.2438, 0.3505], ["Ge", 0.2487, 0.0029, 0.3489], ["Ge", 0.001, 0.7494, 0.3506], ["Ge", 0.2539, 0.5045, 0.3501], ["Ge", 0.5047, 0.2509, 0.3492], ["Ge", 0.7481, 0.9991, 0.3525], ["Ge", 0.5029, 0.7526, 0.3526], ["Ge", 0.7514, 0.5034, 0.3507], ["Ge", 0.125, 0.125, 0.3063], ["Ge", 0.375, 0.375, 0.3063], ["Ge", 0.125, 0.625, 0.3063], ["Ge", 0.375, 0.875, 0.3063], ["Ge", 0.625, 0.125, 0.3063], ["Ge", 0.875, 0.375, 0.3063], ["Ge", 0.625, 0.625, 0.3063], ["Ge", 0.875, 0.875, 0.3063], ["Ge", 0.0, 0.0, 0.2626], ["Ge", 0.25, 0.25, 0.2626], ["Ge", 0.0, 0.5, 0.2626], ["Ge", 0.25, 0.75, 0.2626], ["Ge", 0.5, 0.0, 0.2626], ["Ge", 0.75, 0.25, 0.2626], ["Ge", 0.5, 0.5, 0.2626], ["Ge", 0.75, 0.75, 0.2626], ["Ge", 0.125, 0.375, 0.2188], ["Ge", 0.375, 0.125, 0.2188], ["Ge", 0.125, 0.875, 0.2188], ["Ge", 0.375, 0.625, 0.2188], ["Ge", 0.625, 0.375, 0.2188], ["Ge", 0.875, 0.125, 0.2188], ["Ge", 0.625, 0.875, 0.2188], ["Ge", 0.875, 0.625, 0.2188], ["Ge", 0.0, 0.25, 0.1751], ["Ge", 0.25, 0.0, 0.1751], ["Ge", 0.0, 0.75, 0.1751], ["Ge", 0.25, 0.5, 0.1751], ["Ge", 0.5, 0.25, 0.1751], ["Ge", 0.75, 0.0, 0.1751], ["Ge", 0.5, 0.75, 0.1751], ["Ge", 0.75, 0.5, 0.1751], ["Ge", 0.125, 0.125, 0.1313], ["Ge", 0.375, 0.375, 0.1313], ["Ge", 0.125, 0.625, 0.1313], ["Ge", 0.375, 0.875, 0.1313], ["Ge", 0.625, 0.125, 0.1313], ["Ge", 0.875, 0.375, 0.1313], ["Ge", 0.625, 0.625, 0.1313], ["Ge", 0.875, 0.875, 0.1313], ["Ge", 0.9915, 0.0052, 0.0869], ["Ge", 0.254, 0.2507, 0.0872], ["Ge", 0.0003, 0.4955, 0.0883], ["Ge", 0.2546, 0.748, 0.087], ["Ge", 0.4988, 0.9981, 0.0869], ["Ge", 0.7546, 0.2485, 0.0848], ["Ge", 0.4943, 0.5024, 0.0866], ["Ge", 0.7467, 0.7533, 0.0865], ["Ge", 0.1222, 0.369, 0.0431], ["Ge", 0.3784, 0.1255, 0.0435], ["Ge", 0.1245, 0.8784, 0.0499], ["Ge", 0.3707, 0.6225, 0.0369], ["Ge", 0.6187, 0.3741, 0.0458], ["Ge", 0.8732, 0.1218, 0.034], ["Ge", 0.6177, 0.8753, 0.0393], ["Ge", 0.8725, 0.6196, 0.0469], ["Ge", 0.0456, 0.2169, 0.9945], ["Ge", 0.2437, 0.9997, 0.0055], ["Ge", 0.0015, 0.7495, 0.0101], ["Ge", 0.2082, 0.5212, 0.9974], ["Ge", 0.505, 0.249, 0.9995], ["Ge", 0.7064, 0.0251, 0.9923], ["Ge", 0.5239, 0.7218, 0.9923], ["Ge", 0.7349, 0.5082, 0.0047], ["O", 0.2154, 0.5622, 0.8115], ["O", 0.2516, 0.49, 0.6906], ["Mg", 0.3742, 0.1558, 0.5182], ["Mg", 0.8712, 0.239, 0.87], ["O", 0.666, 0.0964, 0.7617], ["O", 0.1039, 0.6454, 0.6469], ["Mg", 0.1639, 0.3397, 0.6727], ["O", 0.6551, 0.2833, 0.5815], ["Al", 0.1398, 0.6048, 0.5067], ["O", 0.4186, 0.4776, 0.8758], ["O", 0.3775, 0.9997, 0.547], ["Mg", 0.499, 0.0287, 0.7771], ["Al", 0.2555, 0.9662, 0.5799], ["O", 0.396, 0.9894, 0.8307], ["O", 0.4843, 0.0362, 0.9086], ["Mg", 0.9485, 0.6007, 0.7744], ["Mg", 0.9203, 0.7899, 0.691], ["O", 0.7766, 0.4431, 0.7344], ["Mg", 0.6311, 0.1274, 0.91], ["O", 0.4318, 0.3252, 0.9621], ["O", 0.8248, 0.6476, 0.6768], ["O", 0.2654, 0.7269, 0.8954], ["Mg", 0.145, 0.6456, 0.9242], ["O", 0.9921, 0.1281, 0.8854], ["Mg", 0.4151, 0.6471, 0.8917], ["Mg", 0.7446, 0.199, 0.6225], ["Al", 0.5962, 0.4092, 0.6066], ["Al", 0.5022, 0.7739, 0.6324], ["Mg", 0.8883, 0.5877, 0.8644], ["Al", 0.6941, 0.1677, 0.8102], ["O", 0.4741, 0.7551, 0.5388], ["Mg", 0.6924, 0.3823, 0.5325], ["Al", 0.6929, 0.7252, 0.6939], ["O", 0.8365, 0.4719, 0.53], ["O", 0.8822, 0.1399, 0.5975], ["O", 0.0105, 0.8935, 0.6523], ["Mg", 0.5686, 0.4007, 0.8538], ["Mg", 0.1597, 0.4472, 0.7547], ["Mg", 0.1662, 0.7108, 0.8437], ["O", 0.9284, 0.0977, 0.7326], ["Mg", 0.2457, 0.1705, 0.7392], ["Mg", 0.1462, 0.184, 0.9023], ["Mg", 0.1508, 0.7517, 0.7612], ["O", 0.1741, 0.1528, 0.7964], ["O", 0.6952, 0.2818, 0.8924], ["O", 0.4097, 0.1562, 0.7567], ["Al", 0.9609, 0.8585, 0.7951], ["O", 0.3276, 0.2202, 0.881], ["O", 0.2676, 0.74, 0.7132], ["O", 0.8697, 0.9179, 0.8838], ["O", 0.9368, 0.864, 0.5669], ["O", 0.6912, 0.0612, 0.8505], ["O", 0.8048, 0.5794, 0.8108], ["O", 0.0096, 0.4442, 0.7969], ["Mg", 0.0625, 0.8423, 0.5247], ["Mg", 0.6851, 0.6727, 0.918], ["O", 0.5562, 0.157, 0.6656], ["Al", 0.0281, 0.5131, 0.6326], ["O", 0.1294, 0.4092, 0.6124], ["Al", 0.3686, 0.0709, 0.8774], ["Mg", 0.7763, 0.8407, 0.5436], ["Al", 0.0138, 0.9796, 0.8758], ["O", 0.3365, 0.3714, 0.7871], ["O", 0.1843, 0.7372, 0.4821], ["O", 0.3049, 0.905, 0.9701], ["O", 0.5659, 0.4904, 0.5614], ["O", 0.0161, 0.6619, 0.5324], ["O", 0.195, 0.8218, 0.5711], ["O", 0.4782, 0.3941, 0.6412], ["O", 0.3912, 0.6698, 0.6209], ["Mg", 0.96, 0.38, 0.5076], ["Mg", 0.3424, 0.3725, 0.9139], ["O", 0.0738, 0.1907, 0.6526], ["O", 0.1333, 0.0621, 0.5738], ["Mg", 0.3668, 0.5201, 0.6469], ["Al", 0.5065, 0.9034, 0.55], ["Mg", 0.0405, 0.9898, 0.7052], ["Mg", 0.4513, 0.7569, 0.7262], ["Mg", 0.7915, 0.9817, 0.7461], ["O", 0.6474, 0.9532, 0.5326], ["O", 0.2173, 0.0196, 0.8832], ["O", 0.8339, 0.2423, 0.8095], ["O", 0.6689, 0.5278, 0.8854], ["Mg", 0.2084, 0.9952, 0.8173], ["O", 0.8115, 0.8945, 0.7996], ["O", 0.6489, 0.6251, 0.9811], ["O", 0.1443, 0.3521, 0.8661], ["O", 0.0511, 0.9943, 0.4894], ["O", 0.726, 0.2506, 0.4907], ["Mg", 0.2059, 0.3792, 0.5589], ["O", 0.6393, 0.7104, 0.6421], ["O", 0.9604, 0.4224, 0.6695], ["Mg", 0.3868, 0.5271, 0.8164], ["O", 0.3109, 0.2412, 0.679], ["Mg", 0.4205, 0.4491, 0.5258], ["O", 0.369, 0.8911, 0.4572], ["Al", 0.4003, 0.8332, 0.814], ["O", 0.2461, 0.8235, 0.8054], ["O", 0.1477, 0.1028, 0.9788], ["O", 0.0174, 0.722, 0.8101], ["O", 0.0636, 0.5735, 0.878], ["O", 0.5339, 0.3367, 0.7242], ["O", 0.702, 0.9695, 0.9422], ["O", 0.0637, 0.2875, 0.5397], ["Mg", 0.2293, 0.8809, 0.9184], ["Mg", 0.6608, 0.2069, 0.7135], ["Mg", 0.6129, 0.4954, 0.7444], ["O", 0.2368, 0.1794, 0.4795], ["O", 0.57, 0.2627, 0.8127], ["O", 0.0555, 0.285, 0.9469], ["Mg", 0.4828, 0.0093, 0.646], ["O", 0.2165, 0.4863, 0.9439], ["O", 0.9179, 0.8361, 0.9767], ["Mg", 0.2569, 0.2711, 0.8281], ["Mg", 0.6508, 0.1095, 0.5129], ["Mg", 0.957, 0.2366, 0.6937], ["Mg", 0.0465, 0.4197, 0.9127], ["Mg", 0.6367, 0.6386, 0.8278], ["O", 0.2583, 0.5475, 0.5365], ["O", 0.1019, 0.2925, 0.731], ["Mg", 0.287, 0.8885, 0.682], ["O", 0.7498, 0.6782, 0.5698], ["O", 0.8995, 0.3636, 0.4497], ["O", 0.7854, 0.2673, 0.6773], ["Mg", 0.0125, 0.1899, 0.7774], ["Al", 0.8808, 0.6042, 0.5514], ["O", 0.0401, 0.9613, 0.8232], ["O", 0.6597, 0.8019, 0.8694], ["Mg", 0.5663, 0.8918, 0.9121], ["O", 0.506, 0.0984, 0.4796], ["O", 0.9189, 0.5865, 0.6041], ["O", 0.716, 0.4741, 0.6365], ["O", 0.3728, 0.3772, 0.456], ["Al", 0.1083, 0.4778, 0.8371], ["O", 0.1031, 0.6451, 0.9834], ["O", 0.8546, 0.6818, 0.9132], ["Mg", 0.6037, 0.6418, 0.5288], ["O", 0.5132, 0.7406, 0.9369], ["O", 0.4602, 0.856, 0.6775], ["O", 0.73, 0.724, 0.4934], ["O", 0.4794, 0.8629, 0.7697], ["Mg", 0.9728, 0.9993, 0.6029], ["O", 0.0811, 0.6053, 0.735], ["Al", 0.7537, 0.4161, 0.9101], ["O", 0.4536, 0.7007, 0.8354], ["Al", 0.4642, 0.2921, 0.7724], ["Al", 0.4595, 0.2777, 0.6774], ["O", 0.5314, 0.9007, 0.6033], ["O", 0.5565, 0.4994, 0.801], ["O", 0.6195, 0.1553, 0.9772], ["O", 0.0623, 0.8507, 0.9083], ["O", 0.5377, 0.5187, 0.4849], ["Al", 0.1778, 0.6248, 0.6937], ["O", 0.0723, 0.4932, 0.4768], ["O", 0.8912, 0.4112, 0.8848], ["O", 0.0051, 0.8512, 0.7421], ["Mg", 0.0489, 0.7706, 0.6074], ["Mg", 0.8324, 0.4111, 0.7922], ["Al", 0.8077, 0.4272, 0.681], ["O", 0.2066, 0.0208, 0.7083], ["O", 0.763, 0.8559, 0.7072], ["Mg", 0.3266, 0.6996, 0.5647], ["Al", 0.7509, 0.9159, 0.8493], ["O", 0.8809, 0.8694, 0.4584], ["O", 0.7882, 0.4337, 0.9621], ["O", 0.3084, 0.987, 0.6306], ["Mg", 0.0248, 0.2368, 0.5974], ["O", 0.3546, 0.3048, 0.5462], ["Mg", 0.1103, 0.1331, 0.5184], ["Al", 0.9138, 0.8182, 0.9228], ["O", 0.5854, 0.6513, 0.7225], ["Mg", 0.2199, 0.1111, 0.6558], ["Al", 0.7643, 0.6239, 0.6241]]}, "definitions": "The barrier for holes is the channel's valence edge less the insulator's, and that for electrons is the insulator's conduction edge less the channel's. By our own rule, the glass's valence edge passes over one filled level for every 20 anions, which in oxides usually puts it 0.2 to 0.7 eV under the highest, and with nitrogen can put it further. Its conduction edge passes over up to as many empty levels that are spread over fewer than ten atoms.", "run_times": ["r²SCAN and HSE06 on the channel's crystal in our DFT code (8 atoms): 44 s on 16 vCPUs (Intel Xeon).", "melt, quench and vibrations of the glass with PET-MAD, 6 runs (129 atoms): 3,215 to 3,412 s each on 4 vCPUs (AMD EPYC).", "r²SCAN relaxation of the glass in our DFT code, 6 runs (129 atoms): 93 to 545 s each on 16 vCPUs (AMD EPYC, Intel Xeon).", "levels of the glass in our DFT code, once with HSE06 and twice with dielectric-dependent PBE0, 6 runs (129 atoms): 276 to 616 s each on 16 vCPUs (AMD EPYC, Intel Xeon).", "melt and quench of the insulator on the channel with PET-MAD, 10 runs (261 atoms): 634 to 2,648 s each on 16 vCPUs (AMD EPYC, Intel Xeon).", "r²SCAN relaxation of the stack in our DFT code, 10 runs (261 atoms): 239 to 465 s each on 16 vCPUs (AMD EPYC, Intel Xeon)."]}